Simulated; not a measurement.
{"formula": "RbTl2CeCl6", "space_group": "P2_1/c", "property": "relaxed structure and formation energy", "method": {"name": "r²SCAN+U (U = 1 eV on Ce)", "program": "dft", "known_error": "On oxides and halides of Ce and uranium in our tests, it missed measured formation enthalpies by 0.04 eV per atom on average."}, "notes": ["A learned potential took the relaxation's first steps, and DFT finished it. No distortion of lower symmetry was looked for, except any that an order of spins or orbitals brings, so the crystal may be unstable against one.", "The values with spin–orbit coupling rest on a further run, with no atom moved and the spins started along c. All the others leave it out.", "The hull is built from a list of measured and predicted phases of these elements, in the same method. Most of those were relaxed by a learned potential and then loosely by DFT, which in a few left the potential's cell as it was.", "The energies of the metals with a U, and of O₂, F₂ and Cl₂, each have a shift that is fitted to measured formation enthalpies.", "A label such as Cl1 counts that element's sites, in the structure's order.", "The formation energy is relative to bcc Rb, hcp Tl, Ce's fitted energy and Cl₂'s fitted energy.", "Our list of phases has no other structure of this formula, so none was compared.", "The electrons with a U may settle in several states, and this is the lowest that a search found in this cell. The moment on Ce is the spin alone, without the orbital moment, which opposes the spin and is usually larger.", "The formation energy isn't corrected for spin–orbit coupling.", "In our tests on UO₂, CeO₂ and CeF₃, the gap in r²SCAN+U was about 1 to 3 eV too narrow (against the measured gaps in Chen and Kaltsoyannis, J. Phys. Chem. C 126, 11426, 2022; Lukens et al., Chemical Science, 2023; and Itoh et al., Journal of Luminescence, 2009).", "r²SCAN+U can choose the wrong magnetic order, or give one to a crystal that really has none."], "caution": "Some of these results are doubtful; see the notes after them.", "structure": {"cell": {"a": 7.496, "b": 8.442, "c": 12.767, "beta": 121.67}, "sites": [["Rb", "2a", 0, 0, 0], ["Tl", "4e", 0.2033, 0.0706, 0.7304], ["Ce", "2d", 0.5, 0, 0.5], ["Cl", "4e", 0.1482, 0.1603, 0.4609], ["Cl", "4e", 0.2493, 0.732, 0.4073], ["Cl", "4e", 0.4142, 0.0813, 0.2678]], "relaxed_in": "r²SCAN+U (U = 1 eV on Ce)", "before_relaxation": {"source": "a calculated one from the Alexandria database", "space_group": "P2_1/c", "cell": {"a": 7.656, "b": 8.451, "c": 13.241, "beta": 122.66}, "sites": [["Rb", "2a", 0, 0, 0], ["Tl", "4e", 0.2077, 0.0596, 0.7245], ["Ce", "2d", 0.5, 0, 0.5], ["Cl", "4e", 0.1573, 0.1622, 0.4651], ["Cl", "4e", 0.245, 0.7353, 0.4069], ["Cl", "4e", 0.4065, 0.0823, 0.2731]]}}, "values": {"formation_energy_eV_per_atom": -2.006, "energy_above_hull_meV_per_atom": 31, "band_gap_eV": 2.17, "gap_is_direct": true, "least_direct_gap_eV": 2.17, "density_g_per_cm3": 4.09, "volume_Å3_per_atom": 34.38, "magnetic_order": "ferromagnetic", "kind_of_order_is_decided_in_this_method": false, "net_moment_μB_per_formula_unit": 1.0, "band_gap_with_spin_orbit_eV": 2.08, "dimensions_of_bonding": 3, "is_polar": false, "nearest_neighbours_Å": {"Ce–Cl": 2.77, "Tl–Cl": 3.13, "Rb–Cl": 3.21}, "neighbours": {"Rb": "6 Cl (2 at 3.21, 2 at 3.26 and 2 at 3.32 Å) [RbCl₆ octahedron, angles 76 to 104°]", "Tl": "6 Cl at 3.13 to 3.33 Å [1 more Cl at 3.91 Å]", "Ce": "6 Cl (4 at 2.77 and 2 at 2.78 Å) [CeCl₆ octahedron]", "Cl1": "1 Ce at 2.77 Å, 2 Tl at 3.15 and 3.33 Å and 1 Rb at 3.21 Å", "Cl2": "1 Ce at 2.78 Å, 2 Tl at 3.31 and 3.33 Å and 1 Rb at 3.32 Å", "Cl3": "1 Ce at 2.77 Å, 2 Tl at 3.13 and 3.25 Å and 1 Rb at 3.26 Å"}, "lowest_mixture_of_other_formulas": [{"formula": "Rb2CeCl5", "space_group": "Pnma", "share_of_atoms": 0.4, "formation_energy_eV_per_atom": -2.529, "structure_is_from": "the Materials Project"}, {"formula": "Tl2CeCl5", "space_group": "Pnma", "share_of_atoms": 0.4, "formation_energy_eV_per_atom": -1.983, "structure_is_from": "Alexandria"}, {"formula": "TlCl", "space_group": "Cmcm", "share_of_atoms": 0.2, "formation_energy_eV_per_atom": -1.166, "structure_is_from": "the Materials Project"}], "energy_above_that_mixture_meV_per_atom": 31}, "notes_on_the_results": {"notes": ["Through its 6 Cl, Tl shares edges with 1 Tl and 2 Ce, and corners with 4 Tl (Tl–Cl–Tl 108 to 138°) and 2 Ce. Through its 6 Cl, Ce shares edges with 4 Tl, and corners with 4 Tl. That count leaves out Rb.", "The magnetic order is undecided, since the lowest states are too close to rank with confidence. The spins lie 7.5 Å or more apart and hardly couple, so they would be paramagnetic at all but the lowest temperatures.", "Occupations of the f shells' natural orbitals, out of 1 for each spin, with U = 1 eV on Ce: Ce, majority 1.00, 0.03 × 3, 0.01 × 3 and minority 0.02 × 3, 0.01 × 3, 0.00.", "The band gap is direct, at the zone-boundary point k = (0.5, 0, 0). Both edges of the gap belong to the majority spin. The valence bands are as high at Γ, to within 0.01 eV. Here k is in the reciprocal axes of the conventional cell."]}, "run_times": {"relaxation_and_ground_state": ["The learned potential PET-MAD, first guess at the structure, which DFT may not use (20 atoms): 16 s on 4 vCPUs (AMD EPYC).", "r²SCAN+U single point, 9 runs (spin-polarised): from 16 s (20 atoms, 18 k-points) to 88 s (40 atoms, 8 k-points, light settings) on 16 vCPUs, summing to 6.5 min.", "r²SCAN+U single point, 4 runs (20 atoms, light settings): from 53 s (18 k-points) to 64 s (12 k-points, spin-polarised) on 4 vCPUs (Intel Xeon), summing to 4.0 min.", "r²SCAN+U search for the lowest filling of the orbitals, 2 runs (20 atoms, 4 k-points, spin-polarised, light settings): 46 to 71 s each on 4 vCPUs (Intel Xeon).", "r²SCAN+U relaxation, 3 runs (20 atoms, spin-polarised): from 1.8 min (60 k-points, 2 steps) to 3.2 min (18 k-points, 8 steps) on 16 vCPUs, summing to 7.5 min.", "r²SCAN+U single point with band energies, 3 runs (20 atoms, spin-polarised): from 47 s (12 k-points, bands at 18 k-points) to 1.8 min (60 k-points, bands at 38 k-points) on 16 vCPUs (Intel Xeon), summing to 3.9 min.", "r²SCAN+U+SOC single point with band energies (20 atoms, 12 k-points, bands at 18 k-points): 5.2 min on 16 vCPUs (Intel Xeon).", "Together these used 6.6 vCPU-hours."]}}